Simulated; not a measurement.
{"series": "Capture at the (0/-1) level of Si_i in silicon, alone and with a neighbouring defect", "what_changes": "the neighbour", "about": "These values are gathered from the members' own records, and the series may have further members that aren't given here. A pair of members is compared in the methods that have both. The methods disagree on it if two put it in opposite orders, each by more than any stated margin, and it's otherwise too close to tell if one is within that margin. Signs are counted likewise. A percentage is null where the mean size is within the margin. Agreement between methods doesn't show that they're right.", "quantities": [{"quantity": "the level above the valence band, in eV", "methods_and_checks": ["DFT, in supercells of 120 to 224 sites, with the screened hybrid HSE06, r²SCAN with 1/ε∞ of exact exchange (DD-r²SCAN), the middle-range hybrid HISS and plain r²SCAN. Each has its own band edges and its own curves, along the line between the two charges' minima. A small v is a vacancy. HSE06's levels passed their lab check, missing 55 measured ones, mostly in Si, Ge and GaN, by 0.13 eV on average (10% of the gap), while HISS's and r²SCAN's failed it. HSE06's differences within a host missed by 0.14 eV, nearly their own mean size, its only three in oxides were about 0.4 eV too shallow, and no gate oxide or silicon nitride was checked."], "members": [{"member": "Si_i", "note": "It's outside the gap in r²SCAN.", "HSE06": 1.11, "DD-r²SCAN": 1.04, "HISS": 1.36, "r²SCAN": 0.79}, {"member": "B_Si–Si_i", "note": "0 is never the stable charge.", "HSE06": 0.79, "DD-r²SCAN": 0.81, "HISS": 1.01, "r²SCAN": 0.59}, {"member": "As_Si–Si_i", "note": "Its own record has further notes. In As_Si–Si_i(0), As has left its site. In As_Si–Si_i(-1), As has left its site.", "HSE06": 0.8, "DD-r²SCAN": 0.76, "HISS": 1.03}, {"member": "Sb_Si–Si_i", "note": "Its own record has further notes. In Sb_Si–Si_i(0), Sb has left its site. In Sb_Si–Si_i(-1), Sb has left its site.", "HSE06": 0.83, "DD-r²SCAN": 0.81, "HISS": 1.06, "r²SCAN": 0.57}, {"member": "Bi_Si–Si_i", "note": "Its own record has further notes. In Bi_Si–Si_i(0), Bi has left its site. In Bi_Si–Si_i(-1), Bi has left its site.", "HSE06": 0.92, "DD-r²SCAN": 0.91, "HISS": 1.16, "r²SCAN": 0.66}]}, {"quantity": "the mean of the two charges' relaxation energies, in eV", "methods_and_checks": ["DFT, in supercells of 120 to 224 sites, with the screened hybrid HSE06, r²SCAN with 1/ε∞ of exact exchange (DD-r²SCAN), the middle-range hybrid HISS and plain r²SCAN. Each has its own band edges and its own curves, along the line between the two charges' minima. A small v is a vacancy. These missed their lab check: 20 in HSE06, mostly in GaN, were too large by 0.17 eV on average (53% of their mean), as an offset and not a factor, though changes within a host were good to 28%."], "members": [{"member": "Si_i", "HSE06": 0.06, "DD-r²SCAN": 0.06, "HISS": 0.07, "r²SCAN": 0.05}, {"member": "B_Si–Si_i", "note": "0 is never the stable charge.", "HSE06": 0.25, "DD-r²SCAN": 0.23, "HISS": 0.28, "r²SCAN": 0.2}, {"member": "As_Si–Si_i", "note": "Its own record has further notes. In As_Si–Si_i(0), As has left its site. In As_Si–Si_i(-1), As has left its site.", "HSE06": 0.13, "DD-r²SCAN": 0.12, "HISS": 0.14, "r²SCAN": 0.1}, {"member": "Sb_Si–Si_i", "note": "Its own record has further notes. In Sb_Si–Si_i(0), Sb has left its site. In Sb_Si–Si_i(-1), Sb has left its site.", "HSE06": 0.04, "DD-r²SCAN": 0.04, "HISS": 0.05, "r²SCAN": 0.03}, {"member": "Bi_Si–Si_i", "note": "Its own record has further notes. In Bi_Si–Si_i(0), Bi has left its site. In Bi_Si–Si_i(-1), Bi has left its site.", "HSE06": 0.03, "DD-r²SCAN": 0.04, "HISS": 0.04, "r²SCAN": 0.03}], "agreement": {"margin": 0.03, "all methods": {"on_each_member's_sign": {"agree": 3, "disagree": 0, "too_close_to_tell": 2}, "on_each_pair's_order": {"agree": 7, "disagree": 0, "too_close_to_tell": 3}}, "DD-r²SCAN against HSE06": {"on_each_member's_sign": {"agree": 4, "disagree": 0, "too_close_to_tell": 1}, "on_each_pair's_order": {"agree": 7, "disagree": 0, "too_close_to_tell": 3}, "mean_difference": -0.004, "mean_absolute_difference_as_percent_of_the_mean_size": 7.8, "mean_absolute_difference_in_changes_between_members_as_percent_of_their_mean_size": 13.2}, "HISS against HSE06": {"on_each_member's_sign": {"agree": 4, "disagree": 0, "too_close_to_tell": 1}, "on_each_pair's_order": {"agree": 7, "disagree": 0, "too_close_to_tell": 3}, "mean_difference": 0.014, "mean_absolute_difference_as_percent_of_the_mean_size": 13.7, "mean_absolute_difference_in_changes_between_members_as_percent_of_their_mean_size": 7.5}, "r²SCAN against HSE06": {"on_each_member's_sign": {"agree": 3, "disagree": 0, "too_close_to_tell": 2}, "on_each_pair's_order": {"agree": 7, "disagree": 0, "too_close_to_tell": 3}, "mean_difference": -0.02, "mean_absolute_difference_as_percent_of_the_mean_size": 19.6, "mean_absolute_difference_in_changes_between_members_as_percent_of_their_mean_size": 22.6}}}, {"quantity": "the classical barrier to capturing an electron, in eV, where the level is in the gap and the curves give one under 2.5", "methods_and_checks": ["DFT, in supercells of 120 to 224 sites, with the screened hybrid HSE06, r²SCAN with 1/ε∞ of exact exchange (DD-r²SCAN), the middle-range hybrid HISS and plain r²SCAN. Each has its own band edges and its own curves, along the line between the two charges' minima. A small v is a vacancy. These missed their lab check: half of 16 in HSE06 were 0.12 to 2.3 eV where the measured activation energy is under 0.09, so a high one doesn't show that the real capture is slow."], "members": [{"member": "Si_i", "note": "DD-r²SCAN's rests on an extended curve.", "HSE06": 0.0, "DD-r²SCAN": 0.01, "HISS": 0.0}, {"member": "B_Si–Si_i", "note": "0 is never the stable charge. HSE06's rests on an extended curve.", "HSE06": 0.01, "DD-r²SCAN": 0.02, "HISS": 0.02, "r²SCAN": 0.0}, {"member": "As_Si–Si_i", "note": "Its own record has further notes. In As_Si–Si_i(0), As has left its site. In As_Si–Si_i(-1), As has left its site. HSE06's is not found, as the level stops moving."}, {"member": "Sb_Si–Si_i", "note": "Its own record has further notes. In Sb_Si–Si_i(0), Sb has left its site. In Sb_Si–Si_i(-1), Sb has left its site."}, {"member": "Bi_Si–Si_i", "note": "Its own record has further notes. In Bi_Si–Si_i(0), Bi has left its site. In Bi_Si–Si_i(-1), Bi has left its site.", "r²SCAN": 0.08}]}]}